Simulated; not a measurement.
{"material": "Hf0.5Zr0.5O2 with N on 3.12% of the anion sites and compensating vacancies on 1.56% of the O sites, as a (111) film at -2% biaxial strain", "wanted": "its permittivity, stiffness and piezoelectric constants", "series": ["Hf0.5Zr0.5O2 with 2 N on anion sites and 1 anion vacancy, in a cell of 32 formula units, as a (111) film: the strain changes", "Fluorite oxides with 2 N on anion sites and 1 anion vacancy, in a cell of 32 formula units, as a (111) film at -2% strain: the host changes"], "method": "Plane-wave PAW DFT in our DFT code, at 0 K, in a neutral periodic cell of 32 formula units, Hf16Zr16O61N2, with a smooth cutoff centred at 570 eV (510 in HSE06). Structures were searched with the learned potential PET-MAD, and relaxed on the forces of r²SCAN+rVV10. The cations are in one fixed quasi-random arrangement. Vacancies and guest anions are on the lowest sites that a search of each stress-free phase found. The search for the tetragonal phase leans against forms in which Hf and Zr lose their eighth bond, so such a form can lie lower. The film is a bulk cell with no surfaces, whose plane is held at this strain from the same composition's stress-free polar phase (positive is tensile). It can stretch and shear out of that plane. The other phases are clamped to that plane, each in the lowest of the orientations that fit it best. One that wasn't found may last in an orientation that fits less well. Values in r²SCAN, PBEsol and LDA are each relaxed again in that functional, on its own lattice. Gaps are between the last filled and the first empty level on four k-points that include Γ, after a search for lower electronic states, and HSE06's are on the r²SCAN+rVV10 structures. Optical permittivities and Born charges are by perturbation theory, on k-points that our DFT code refines. The ions' harmonic response, the stiffness and the Berry phases are by finite differences on the k-point (¼, ¼, ¼).", "definitions": "Permittivities are relative and at fixed strain, stiffnesses are at fixed field, and piezoelectric constants are the proper ones. All are those of one domain, with no part from moving walls, hopping defects or a change of phase. Axes 1, 2 and 3 are x, y and z, which lie along or near each cell's a, b and c. In the polar phase a is the long axis, and c points along the polarisation as counted from the fluorite structure. The tetragonal phase has a cell like the fluorite's, and its fourfold axis is that of its largest shift, which is usually a. d33f is along the normal of the film, with the plane across it clamped. A mean is a third of the trace. Stiffnesses are the slopes of the stress in the strained state, and C13 is that of σ3. The effective polar frequency is that at which one vibration with all the Born charges' strength would give the ions' part of the permittivity. The shifts are means along axis 3, for a field or a strain along it, and linearity is tested only there. Coordinations are Hoppe's effective ones.", "known_errors": ["Mean errors of r²SCAN+rVV10 against measurements at room temperature, with marks that were set beforehand: monoclinic and polar fluorites' static permittivity, 17% on 4 values (mark 25%); bulk yttria-stabilised zirconia's static permittivity, 21% on 4 values (mark 20%) and 44% on 1 change with doping, which misses; doped tetragonal and cubic films' static permittivity, 41% on 6 values (mark 25%), which misses; yttria-stabilised zirconia's optical permittivity, 9% on 1 value (mark 10%).", "For HfO2 and its alloys alone, the sizes were off by these amounts: static permittivity −31 to +145% (8 values).", "For ZrO2 and its alloys alone, the sizes were off by these amounts: static permittivity −11 to +27% (6 values); optical permittivity +9% (1 value).", "Laboratories differ by up to about half on these permittivities. Stiffnesses, piezoelectric constants, strained films and uncompensated vacancies weren't checked against measurements.", "Against denser k-meshes, in one or two doped cells, the semilocal permittivities, stiffnesses and e33 moved by 0.2% at most, and the shears' e by under 2%, but the one k-point splits tetragonal HfO2's two equal principal values by up to 6%.", "In 16 polar cells VASP, along our DFT code's patterns of shifts, differed on average by 2.9% in the ions' part of ε33, 3.7% in e33 and 0.6% in C33.", "In 3 doped hafnias, the standard deviation between two or three quasi-random arrangements was 0 to 2% in the monoclinic phase's mean static permittivity, 1 to 5% in the polar one's, 18 to 39% in the tetragonal one's and 7 to 43% in e33.", "In 5 doped zirconias, the standard deviation between two or three quasi-random arrangements was 0 to 1% in the monoclinic phase's mean static permittivity, 1 to 10% in the polar one's, 2 to 7% in the tetragonal one's and 3 to 32% in e33."], "doubts": ["Some of these results are doubtful; see the notes after them."], "phases": {"polar orthorhombic (Pca2₁)": {"mean_static_permittivity": {"r²SCAN+rVV10": 22.0, "r²SCAN": 22.5, "PBEsol": 23.2, "LDA": 22.1}, "static_permittivity_normal_to_the_film": {"r²SCAN+rVV10": 23.1, "r²SCAN": 23.8, "PBEsol": 24.5, "LDA": 23.1}, "static_permittivity_11_22_33": {"r²SCAN+rVV10": [19.2, 22.7, 23.9], "r²SCAN": [19.7, 23.5, 24.4], "PBEsol": [20.3, 24.5, 24.7], "LDA": [19.3, 23.2, 23.6]}, "mean_optical_permittivity": {"r²SCAN+rVV10": 4.98, "r²SCAN": 4.96, "PBEsol": 5.42, "LDA": 5.43}, "e33_C_per_m2": {"r²SCAN+rVV10": -1.51, "r²SCAN": -1.31, "PBEsol": -1.44, "LDA": -1.67}, "e31_C_per_m2": {"r²SCAN+rVV10": -0.95, "r²SCAN": -1.12, "PBEsol": -0.92, "LDA": -0.67}, "e32_C_per_m2": {"r²SCAN+rVV10": -1.57, "r²SCAN": -1.53, "PBEsol": -1.49, "LDA": -1.49}, "e15_C_per_m2": {"r²SCAN+rVV10": -0.07, "r²SCAN": -0.11, "PBEsol": -0.08, "LDA": -0.02}, "e24_C_per_m2": {"r²SCAN+rVV10": 0.74, "r²SCAN": 0.74, "PBEsol": 0.77, "LDA": 0.81}, "d33f_pm_per_V": {"r²SCAN+rVV10": -2.61, "r²SCAN": -2.84, "PBEsol": -2.58, "LDA": -2.24}, "C11_C22_C33_GPa": {"r²SCAN+rVV10": [430, 414, 412], "r²SCAN": [415, 413, 416], "PBEsol": [413, 397, 396], "LDA": [443, 416, 408]}, "C23_C13_C12_GPa": {"r²SCAN+rVV10": [145, 141, 181], "r²SCAN": [145, 134, 172], "PBEsol": [143, 140, 177], "LDA": [152, 157, 196]}, "C44_C55_C66_GPa": {"r²SCAN+rVV10": [88, 95, 129], "r²SCAN": [87, 90, 125], "PBEsol": [82, 89, 122], "LDA": [86, 97, 131]}, "gap_eV": {"r²SCAN+rVV10": 3.71, "r²SCAN": 3.76, "PBEsol": 3.34, "LDA": 3.31, "HSE06": 4.68}, "lattice_constants_A": {"r²SCAN+rVV10": [5.207, 5.009, 5.054], "r²SCAN": [5.222, 5.02, 5.068], "PBEsol": [5.199, 5.003, 5.047], "LDA": [5.155, 4.966, 5.006]}, "what_explains_them_in_r²SCAN+rVV10": {"angles_deg": [88.4, 88.5, 88.5], "volume_per_cation_site_A3": 32.92, "density_g_per_cm3": 8.385, "by_element": {"Hf": {"coordination": 6.7, "bond_A": 2.12, "bader_charge_e": 2.71, "mean_born_charge_e": 5.21, "shift_against_O_pm_per_MV_per_cm": 0.77, "shift_against_O_pm_per_percent_of_strain": -1.09}, "Zr": {"coordination": 6.7, "bond_A": 2.131, "bader_charge_e": 2.67, "mean_born_charge_e": 5.29, "shift_against_O_pm_per_MV_per_cm": 0.81, "shift_against_O_pm_per_percent_of_strain": -1.17}, "O": {"coordination": 3.4, "bond_A": 2.125, "bader_charge_e": -1.36, "mean_born_charge_e": -2.65}, "N": {"coordination": 3.9, "bond_A": 2.122, "bader_charge_e": -1.71, "mean_born_charge_e": -3.11, "shift_against_O_pm_per_MV_per_cm": 0.45, "shift_against_O_pm_per_percent_of_strain": -1.04}}, "mean_stress_in_the_plane_GPa": -7.8, "anions'_mean_polar_shift_A": 0.28, "vacancies'_and_guest_anions'_sites": [{"what": "N", "bonded_sites": ["Hf", "Zr", "Zr", "Zr"], "nearest_vacancy_A": 4.2}, {"what": "N", "bonded_sites": ["Hf", "Hf", "Hf", "Zr"], "nearest_vacancy_A": 2.5}, {"what": "anion vacancy", "bonded_sites": ["Hf", "Zr", "Zr"]}], "effective_polar_frequency_per_cm": 322, "ions'_part_of_the_permittivity_33": {"linear": 19.0, "between fields of ±1 MV/cm": 19.0}, "with_the_ions_clamped": {"e33_C_per_m2": 0.61, "C33_GPa": 463}, "ions'_part_of_e33_C_per_m2": {"linear": -2.12, "between strains of ±0.5%": -2.13}}}, "tetragonal (P4₂/nmc)": {"orientation": "It has its fourfold axis at about 55° to the film's normal.", "mean_static_permittivity": {"r²SCAN+rVV10": 38.2, "r²SCAN": 19.9, "PBEsol": 38.2, "LDA": 38.8}, "static_permittivity_normal_to_the_film": {"r²SCAN+rVV10": 49.7, "r²SCAN": 15.6, "PBEsol": 48.0, "LDA": 50.3}, "static_permittivity's_principal_values": {"r²SCAN+rVV10": [19.3, 34.6, 60.6], "r²SCAN": [15.4, 16.0, 28.4], "PBEsol": [20.6, 36.9, 57.2], "LDA": [20.8, 33.3, 62.4]}, "mean_optical_permittivity": {"r²SCAN+rVV10": 5.01, "r²SCAN": 4.77, "PBEsol": 5.45, "LDA": 5.49}, "gap_eV": {"r²SCAN+rVV10": 4.17, "r²SCAN": 4.21, "PBEsol": 3.69, "LDA": 3.69, "HSE06": 5.21}, "lattice_constants_A": {"r²SCAN+rVV10": [5.149, 5.068, 5.079], "r²SCAN": [5.241, 5.145, 5.16], "PBEsol": [5.137, 5.064, 5.074], "LDA": [5.076, 5.019, 5.029]}, "share_of_Hf_and_Zr_with_eight_bonds_of_those_that_vacancies_allow": {"r²SCAN+rVV10": 0.71, "r²SCAN": 0.0, "PBEsol": 0.68, "LDA": 0.75}, "what_explains_them_in_r²SCAN+rVV10": {"angles_deg": [87.5, 88.8, 88.5], "volume_per_cation_site_A3": 33.08, "density_g_per_cm3": 8.343, "by_element": {"Hf": {"coordination": 6.6, "bond_A": 2.13, "bader_charge_e": 2.72, "mean_born_charge_e": 5.26, "shift_against_O_pm_per_MV_per_cm": 3.1}, "Zr": {"coordination": 6.7, "bond_A": 2.152, "bader_charge_e": 2.68, "mean_born_charge_e": 5.34, "shift_against_O_pm_per_MV_per_cm": 1.91}, "O": {"coordination": 3.4, "bond_A": 2.141, "bader_charge_e": -1.36, "mean_born_charge_e": -2.67}, "N": {"coordination": 3.8, "bond_A": 2.148, "bader_charge_e": -1.76, "mean_born_charge_e": -3.28, "shift_against_O_pm_per_MV_per_cm": 2.12}}, "mean_stress_in_the_plane_GPa": -2.9, "anions'_mean_tetragonal_shift_along_a_b_c_A": [0.25, 0.01, 0.01], "vacancies'_and_guest_anions'_sites": [{"what": "N", "bonded_sites": ["Hf", "Hf", "Zr", "Zr"], "nearest_vacancy_A": 2.6}, {"what": "anion vacancy", "bonded_sites": ["Hf", "Hf", "Hf", "Zr"]}, {"what": "N", "bonded_sites": ["Hf", "Hf", "Zr", "Zr"], "nearest_vacancy_A": 2.6}], "effective_polar_frequency_per_cm": 230, "ions'_part_of_the_permittivity_33": {"linear": 43.3, "between fields of ±1 MV/cm": 58.8}}}, "monoclinic (P2₁/c)": {"orientation": "It has its long axis (when stress-free) at about 55° to the film's normal, its twofold axis at about 55° to the film's normal and the normal within its acute angle.", "mean_static_permittivity": {"r²SCAN+rVV10": 21.5, "r²SCAN": 21.5, "PBEsol": 22.0, "LDA": 21.7}, "static_permittivity_normal_to_the_film": {"r²SCAN+rVV10": 20.5, "r²SCAN": 20.5, "PBEsol": 21.1, "LDA": 20.9}, "static_permittivity's_principal_values": {"r²SCAN+rVV10": [16.5, 21.3, 26.7], "r²SCAN": [16.4, 21.5, 26.5], "PBEsol": [17.2, 21.8, 26.8], "LDA": [17.2, 21.3, 26.7]}, "mean_optical_permittivity": {"r²SCAN+rVV10": 4.81, "r²SCAN": 4.78, "PBEsol": 5.21, "LDA": 5.24}, "gap_eV": {"r²SCAN+rVV10": 3.8, "r²SCAN": 3.86, "PBEsol": 3.42, "LDA": 3.39, "HSE06": 4.83}, "lattice_constants_A": {"r²SCAN+rVV10": [5.053, 5.157, 5.344], "r²SCAN": [5.065, 5.172, 5.367], "PBEsol": [5.048, 5.155, 5.342], "LDA": [5.007, 5.112, 5.282]}, "what_explains_them_in_r²SCAN+rVV10": {"angles_deg": [83.8, 87.0, 88.6], "volume_per_cation_site_A3": 34.55, "density_g_per_cm3": 7.988, "by_element": {"Hf": {"coordination": 6.4, "bond_A": 2.113, "bader_charge_e": 2.71, "mean_born_charge_e": 5.17, "shift_against_O_pm_per_MV_per_cm": 0.47}, "Zr": {"coordination": 6.3, "bond_A": 2.127, "bader_charge_e": 2.67, "mean_born_charge_e": 5.26, "shift_against_O_pm_per_MV_per_cm": 0.5}, "O": {"coordination": 3.3, "bond_A": 2.123, "bader_charge_e": -1.35, "mean_born_charge_e": -2.63}, "N": {"coordination": 3.8, "bond_A": 2.126, "bader_charge_e": -1.75, "mean_born_charge_e": -3.2, "shift_against_O_pm_per_MV_per_cm": 0.08}}, "mean_stress_in_the_plane_GPa": -2.4, "vacancies'_and_guest_anions'_sites": [{"what": "N", "bonded_sites": ["Hf", "Hf", "Hf", "Zr"], "nearest_vacancy_A": 2.6}, {"what": "anion vacancy", "bonded_sites": ["Hf", "Hf", "Zr"]}, {"what": "N", "bonded_sites": ["Hf", "Hf", "Zr", "Zr"], "nearest_vacancy_A": 4.1}], "effective_polar_frequency_per_cm": 318, "ions'_part_of_the_permittivity_33": {"linear": 12.2, "between fields of ±1 MV/cm": 12.2}}}}, "changes": {"from": "Hf0.5Zr0.5O2 with N on 3.12% of the anion sites and compensating vacancies on 1.56% of the O sites, as a (111) film at 0% biaxial strain", "the polar phase's static permittivity normal to the film": {"r²SCAN+rVV10": 0.4, "r²SCAN": 0.4, "PBEsol": 0.5, "LDA": 0.4, "methods_agree_on_the_sign": "yes"}, "the polar phase's e33, in C/m²": {"r²SCAN+rVV10": -0.34, "r²SCAN": -0.27, "PBEsol": -0.32, "LDA": -0.4, "methods_agree_on_the_sign": "yes"}, "the polar phase's d33 with its plane clamped, in pm/V": {"r²SCAN+rVV10": -0.98, "r²SCAN": -1.02, "PBEsol": -1.02, "LDA": -0.98, "methods_agree_on_the_sign": "yes"}, "the tetragonal phase's static permittivity normal to the film, with its fourfold axis at about 55° to the film's normal": {"r²SCAN+rVV10": -14.9, "r²SCAN": -27.8, "PBEsol": -27.0, "LDA": 7.4, "methods_agree_on_the_sign": "no", "note": "In at least one method the other case's tetragonal cell is far from its pure phase."}, "the monoclinic phase's static permittivity normal to the film, with its long axis (when stress-free) at about 55° to the film's normal, its twofold axis at about 55° to the film's normal and the normal within its acute angle": {"r²SCAN+rVV10": -0.8, "r²SCAN": -1.0, "PBEsol": -0.7, "LDA": 0.0, "methods_agree_on_the_sign": "too close to tell", "note": "In at least one method the other case's monoclinic cell is far from its pure phase."}}, "r²SCAN+rVV10_structure_of_the_polar_phase": {"cell_A": [[10.412, 0.135, 0.147], [0.127, 10.016, 0.147], [0.127, 0.135, 10.107]], "fractional_positions": {"Hf": "0.9820 0.9911 0.9983; 0.9840 0.9918 0.5007; 0.0128 0.7550 0.2506; 0.9859 0.4921 0.5007; 0.0167 0.2585 0.7513; 0.7346 0.7566 0.4989; 0.7317 0.2592 0.5025; 0.5180 0.7549 0.7555; 0.5117 0.7661 0.2539; 0.4863 0.4934 0.9992; 0.4845 0.4950 0.5008; 0.5159 0.2582 0.7518; 0.2486 0.9819 0.2403; 0.2328 0.7558 0.9975; 0.2402 0.7659 0.4909; 0.2347 0.2591 0.0006", "Zr": "0.0175 0.7563 0.7473; 0.9861 0.4919 0.9993; 0.0187 0.2582 0.2526; 0.7657 0.9902 0.7513; 0.7648 0.9903 0.2518; 0.7317 0.7585 0.0035; 0.7652 0.4884 0.7493; 0.7649 0.4901 0.2507; 0.7334 0.2614 0.0011; 0.4836 0.9908 0.9999; 0.4897 0.9826 0.5129; 0.5261 0.2771 0.2404; 0.2639 0.9894 0.7494; 0.2658 0.4900 0.7481; 0.2661 0.4910 0.2490; 0.2364 0.2589 0.5018", "O": "0.8687 0.8540 0.8759; 0.8836 0.8527 0.6231; 0.8681 0.8529 0.3754; 0.8808 0.8527 0.1253; 0.9358 0.5857 0.8127; 0.8171 0.5865 0.5662; 0.9373 0.5850 0.3181; 0.8174 0.5890 0.0673; 0.8697 0.3536 0.8748; 0.8832 0.3507 0.6245; 0.8689 0.3504 0.3767; 0.8875 0.3525 0.1252; 0.9331 0.0887 0.8182; 0.8162 0.0878 0.5685; 0.9320 0.0888 0.3195; 0.8176 0.0892 0.0718; 0.6172 0.8932 0.8751; 0.6352 0.8887 0.6288; 0.6203 0.8946 0.3783; 0.6291 0.8960 0.1289; 0.6858 0.6590 0.8207; 0.5668 0.6592 0.5703; 0.6840 0.6641 0.3180; 0.5603 0.6655 0.0649; 0.6161 0.3931 0.8717; 0.6326 0.3934 0.6257; 0.6216 0.3979 0.3797; 0.6820 0.1588 0.8219; 0.5661 0.1588 0.5743; 0.6662 0.1521 0.3299; 0.5672 0.1542 0.0764; 0.3678 0.8526 0.8743; 0.3842 0.8480 0.6279; 0.3755 0.8493 0.1200; 0.4345 0.5855 0.8138; 0.3153 0.5912 0.5648; 0.4332 0.5921 0.3197; 0.3150 0.5865 0.0658; 0.3686 0.3526 0.8746; 0.3843 0.3553 0.6238; 0.3738 0.3520 0.3739; 0.3800 0.3540 0.1212; 0.4318 0.0875 0.8193; 0.3227 0.0911 0.5705; 0.3225 0.0936 0.0805; 0.1164 0.8935 0.8716; 0.1363 0.8947 0.6191; 0.1094 0.8920 0.3703; 0.1266 0.8893 0.1193; 0.1853 0.6592 0.8205; 0.0682 0.6604 0.5630; 0.1888 0.6665 0.3129; 0.0649 0.6580 0.0692; 0.1181 0.3914 0.8740; 0.1319 0.3941 0.6252; 0.1198 0.3944 0.3744; 0.1348 0.3921 0.1246; 0.1841 0.1589 0.8228; 0.0673 0.1576 0.5705; 0.1966 0.1576 0.3217; 0.0705 0.1530 0.0730", "N": "0.6325 0.3989 0.1252; 0.3728 0.8891 0.3702"}}, "notes_on_the_results": {"doubts": ["In every method the tetragonal cell has distorted with the cell's own period, and only 0 to 75% of the Hf and Zr that could have eight bonds keep them. That can halve its permittivity.", "The tetragonal phase's ions don't respond linearly to fields of ±1 MV/cm in r²SCAN+rVV10, so its linear values may hold only for much smaller ones.", "The methods disagree widely on the tetragonal phase's mean static permittivity: from 19.9 to 38.8.", "In every method the monoclinic cell lies 34 to 41% of the way from the pure phase to the tetragonal phase, so its permittivity can be far from an undistorted one's."]}, "run_times": ["one phase's search with PET-MAD, and its r²SCAN+rVV10 relaxations in our DFT code, 6 runs (95 atoms): 848 to 4,438 s each on 8 vCPUs (AMD EPYC).", "one phase's r²SCAN+rVV10 relaxations in our DFT code as a clamped film, with starts and steps from PET-MAD, 3 runs (95 atoms): 124 to 321 s each on 8 vCPUs (AMD EPYC).", "r²SCAN+rVV10 relaxations and responses to fields and strains, for 3 phases, in our DFT code (95 atoms): 5,660 s on 16 vCPUs (Intel Xeon).", "the phases relaxed again in r²SCAN, in our DFT code, with steps from PET-MAD (95 atoms): 260 s on 8 vCPUs (AMD EPYC).", "r²SCAN relaxations and responses to fields and strains, for 3 phases, in our DFT code (95 atoms): 1,668 s on 16 vCPUs (AMD EPYC).", "the phases relaxed again in PBEsol, in our DFT code, with steps from PET-MAD (95 atoms): 162 s on 8 vCPUs (Intel Xeon).", "PBEsol relaxations and responses to fields and strains, for 3 phases, in our DFT code (95 atoms): 1,725 s on 16 vCPUs (Intel Xeon 6975P-C).", "the phases relaxed again in LDA, in our DFT code, with steps from PET-MAD (95 atoms): 232 s on 8 vCPUs (Intel Xeon).", "LDA relaxations and responses to fields and strains, for 3 phases, in our DFT code (95 atoms): 3,326 s on 16 vCPUs (Intel Xeon).", "HSE06 single points in our DFT code, with a search for lower electronic states (95 atoms): 29 s on one H100."]}